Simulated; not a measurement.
{"formula": "Be3Al2Si6O18", "space_group": "P6/mcc", "property": "formation and cohesive energy", "units": {"formation energy": "eV per atom", "cohesive energy": "eV per atom"}, "notes": ["The measured volume is a single paper's, mostly at room temperature, and other papers' can differ from it by 1 or 2%.", "These energies are for 0 K, without zero-point motion, and without spin–orbit coupling unless their method names it.", "The starting structure is a measured one from the Crystallography Open Database, with 58 atoms in the primitive cell.", "A method without structure_from relaxed the crystal itself. Its time sums all of its runs on this crystal, with any search of magnetic orders. A method with structure_from starts from that ground state, whose runs its time leaves out, and so does one with relaxed_again_from, which then relaxes the crystal by its own method. Runs on elements and free atoms, which many crystals share, are mostly left out too. Machines differ, so like runs' times can differ severalfold. K-points are counted before symmetry."], "calculated": {"the local density approximation": [{"method": "LDA", "program": "our DFT code", "notes": ["Its PAW files were made for PBE, and in tests two programs' LDA formation energies typically differed by 0.01 eV per atom, and by 0.02 in oxides."], "values": {"formation energy": -3.178}, "volume_above_measured_percent": -1.2, "vCPU_hours": 0.41, "longest_run": "Our DFT code, LDA single point (58 atoms, 3×3×3 k-mesh, spin-polarised): 46 s on 4 vCPUs (Intel Xeon)"}], "GGAs": [{"method": "BLYP", "program": "our DFT code", "values": {"formation energy": -2.954}, "volume_above_measured_percent": 4.2, "vCPU_hours": 0.42, "longest_run": "Our DFT code, BLYP relaxation (58 atoms, 3×3×3 k-mesh, 7 steps): 41 s on 16 vCPUs (AMD EPYC)"}, {"method": "PBE", "program": "our DFT code", "values": {"formation energy": -2.814}, "volume_above_measured_percent": 3.1, "vCPU_hours": 0.38, "longest_run": "Our DFT code, PBE relaxation (58 atoms, 3×3×3 k-mesh, 6 steps): 23 s on 16 vCPUs (AMD EPYC)"}, {"method": "PBEsol", "program": "our DFT code", "values": {"formation energy": -2.896}, "volume_above_measured_percent": 1.3, "vCPU_hours": 0.38, "longest_run": "Our DFT code, PBEsol relaxation (58 atoms, 3×3×3 k-mesh, 6 steps): 32 s on 16 vCPUs (Intel Xeon)"}, {"method": "revPBE", "program": "our DFT code", "values": {"formation energy": -2.666}, "volume_above_measured_percent": 4.7, "vCPU_hours": 0.54, "longest_run": "Our DFT code, revPBE relaxation (58 atoms, 3×3×3 k-mesh, 7 steps): 57 s on 16 vCPUs (AMD EPYC)"}, {"method": "RPBE", "program": "our DFT code", "values": {"formation energy": -2.653}, "volume_above_measured_percent": 5.1, "vCPU_hours": 0.4, "longest_run": "Our DFT code, RPBE relaxation (58 atoms, 3×3×3 k-mesh, 7 steps): 32 s on 16 vCPUs (AMD EPYC)"}], "GGAs with dispersion forces": [{"method": "BEEF-vdW", "program": "VASP 6.6.1", "values": {"formation energy": -2.826}, "volume_above_measured_percent": 3.1}, {"method": "optB86b-vdW", "program": "VASP 6.6.1", "values": {"formation energy": -2.953}, "volume_above_measured_percent": 2.3}, {"method": "optB88-vdW", "program": "VASP 6.6.1", "values": {"formation energy": -3.035}, "volume_above_measured_percent": 2.4}, {"method": "PBE+D3", "program": "our DFT code", "values": {"formation energy": -2.839}, "volume_above_measured_percent": 1.8, "vCPU_hours": 0.32, "longest_run": "Our DFT code, PBE+D3 relaxation (58 atoms, 3×3×3 k-mesh, 6 steps): 22 s on 16 vCPUs (AMD EPYC)"}, {"method": "rev-vdW-DF2", "program": "VASP 6.6.1", "values": {"formation energy": -2.951}, "volume_above_measured_percent": 2.3}, {"method": "revPBE+D3", "program": "our DFT code", "values": {"formation energy": -2.717}, "volume_above_measured_percent": 2.0, "vCPU_hours": 0.38, "longest_run": "Our DFT code, revPBE+D3 relaxation (58 atoms, 3×3×3 k-mesh, 6 steps): 34 s on 16 vCPUs (Intel Xeon)"}, {"method": "rVV10", "program": "VASP 6.6.1", "values": {"formation energy": -2.941}, "volume_above_measured_percent": 3.5}, {"method": "vdW-DF-cx", "program": "VASP 6.6.1", "values": {"formation energy": -2.903}, "volume_above_measured_percent": 2.2}, {"method": "vdW-DF2", "program": "VASP 6.6.1", "values": {"formation energy": -3.049}, "volume_above_measured_percent": 4.9}, {"method": "vdW-DF3-opt2", "program": "VASP 6.6.1", "values": {"formation energy": -2.983}, "volume_above_measured_percent": 2.0}], "meta-GGAs": [{"method": "LAK", "program": "VASP 6.6.1", "values": {"formation energy": -3.056}, "volume_above_measured_percent": 0.5}, {"method": "MS2", "program": "VASP 6.6.1", "values": {"formation energy": -2.895}, "volume_above_measured_percent": 0.2}, {"method": "revTPSS", "program": "VASP 6.6.1", "notes": ["In our tests this functional took one or more elements, which it isn't run on, to energies that seem too low by over 0.1 eV per atom. A compound could do the same."], "values": {"formation energy": -2.87}, "volume_above_measured_percent": 2.2}, {"method": "r²SCAN", "program": "our DFT code", "values": {"formation energy": -3.075, "cohesive energy": 6.44}, "volume_above_measured_percent": 0.4, "vCPU_hours": 0.44, "longest_run": "Our DFT code, r²SCAN single point with band energies (58 atoms, 3×3×3 k-mesh, bands at 14 k-points): 32 s on 4 vCPUs (AMD EPYC)"}, {"method": "r²SCAN", "program": "VASP 6.6.1", "values": {"formation energy": -3.074, "cohesive energy": 6.42}, "volume_above_measured_percent": 0.4}, {"method": "r²SCAN+D3", "program": "our DFT code", "values": {"formation energy": -3.088}, "volume_above_measured_percent": -0.1, "vCPU_hours": 0.55, "longest_run": "Our DFT code, r²SCAN+D3 single point with band energies (58 atoms, 3×3×3 k-mesh, bands at 40 k-points): 41 s on 16 vCPUs (Intel Xeon)"}, {"method": "r²SCAN+D4", "program": "our DFT code", "values": {"formation energy": -3.108}, "volume_above_measured_percent": 0.0, "vCPU_hours": 0.53, "longest_run": "Our DFT code, r²SCAN+D4 relaxation (58 atoms, 3×3×3 k-mesh, 4 steps): 45 s on 16 vCPUs (Intel Xeon)"}, {"method": "r²SCAN+rVV10", "program": "our DFT code", "values": {"formation energy": -3.108, "cohesive energy": 6.53}, "volume_above_measured_percent": 0.1, "vCPU_hours": 0.54, "longest_run": "Our DFT code, r²SCAN+rVV10 relaxation (58 atoms, 3×3×3 k-mesh, 4 steps): 31 s on 16 vCPUs (AMD EPYC)"}, {"method": "SCAN", "program": "VASP 6.6.1", "values": {"formation energy": -3.106}, "volume_above_measured_percent": -0.2}], "hybrid functionals": [{"method": "B3LYP", "program": "our DFT code", "values": {"formation energy": -3.117}, "volume_above_measured_percent": 1.4, "vCPU_hours": 3.6, "longest_run": "Our DFT code, B3LYP relaxation (58 atoms, 2×2×2 k-mesh, 4 steps): 8.9 min on 16 vCPUs (AMD EPYC)"}, {"method": "HSE06", "program": "our DFT code", "values": {"formation energy": -2.963}, "volume_above_measured_percent": 0.3, "vCPU_hours": 1.9, "longest_run": "Our DFT code, HSE06 relaxation (58 atoms, 2×2×2 k-mesh, 4 steps): 3.7 min on 16 vCPUs (AMD EPYC)"}, {"method": "HSE06+D3", "program": "our DFT code", "values": {"formation energy": -2.976}, "volume_above_measured_percent": -0.9, "vCPU_hours": 2.7, "longest_run": "Our DFT code, HSE06+D3 relaxation (58 atoms, 2×2×2 k-mesh, 6 steps): 5.2 min on 16 vCPUs (AMD EPYC)"}, {"method": "HSEsol", "program": "our DFT code", "values": {"formation energy": -3.044}, "volume_above_measured_percent": -1.0, "vCPU_hours": 2.8, "longest_run": "Our DFT code, HSEsol relaxation (58 atoms, 2×2×2 k-mesh, 4 steps): 7.2 min on 16 vCPUs (Intel Xeon)"}, {"method": "PBE0", "program": "our DFT code", "values": {"formation energy": -2.969}, "volume_above_measured_percent": 0.2, "vCPU_hours": 1.8, "longest_run": "Our DFT code, PBE0 relaxation (58 atoms, 2×2×2 k-mesh, 4 steps): 3.2 min on 16 vCPUs (AMD EPYC)"}, {"method": "r²SCAN0", "program": "our DFT code", "values": {"formation energy": -3.15}, "volume_above_measured_percent": -1.2, "vCPU_hours": 2.2, "longest_run": "Our DFT code, r²SCAN0 relaxation (58 atoms, 2×2×2 k-mesh, 4 steps): 4.0 min on 16 vCPUs (AMD EPYC)"}, {"method": "r²SCANh", "program": "our DFT code", "values": {"formation energy": -3.107}, "volume_above_measured_percent": -0.3, "vCPU_hours": 3.3, "longest_run": "Our DFT code, r²SCANh relaxation (58 atoms, 2×2×2 k-mesh, 4 steps): 8.0 min on 16 vCPUs (AMD EPYC)"}]}, "without_a_value": [{"methods": ["AM05 in VASP"], "why": "It ran, and gave no value of this that we count. Its report says: Elemental O couldn't be calculated in AM05, so there is no formation energy."}, {"methods": ["OFR2 in VASP"], "why": "Our set-up doesn't run it."}]}